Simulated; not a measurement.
{"formula": "Ag2ZnGeSe4", "space_group": "I-4", "property": "lattice thermal conductivity", "of": {"temperature_K": 600}, "method": {"name": "the phonons' Boltzmann equation with three-phonon, four-phonon and isotope scattering, and wave-like tunnelling between branches, on forces from r²SCAN", "program": "The DFT code, phono3py 4.13 and FourPhonon 1.3, with our own scripts for the force constants", "known_error": "In our tests near 300 K, some in PBEsol, crystals that were too anharmonic for this method or had imaginary modes came out at 0.3 to 4 times the measured value."}, "notes": ["The crystal is taken as perfectly ordered, and any mixing of its elements on one kind of site, as in a solid solution, would usually lower the conductivity, and greatly if their masses differ widely.", "An element's sites are numbered in the order in which the structure lists them.", "Wavevectors q are in the reciprocal axes of the conventional cell.", "The remaining notes are on the crystal's structure and ground state.", "r²SCAN puts Cu's and Ag's filled d levels too high, so such a compound's gap is typically 0.6 to 1.1 eV too narrow, and can close."], "caution": "Some of these results are doubtful; see the notes after them.", "values": {"conductivity_W_per_m_K": null}, "structure": {"cell": {"a": 6.005, "c": 11.012}, "sites": [["Ag", "2a", 0, 0, 0], ["Ag", "2c", 0, 0.5, 0.25], ["Zn", "2b", 0, 0, 0.5], ["Ge", "2d", 0, 0.5, 0.75], ["Se", "8g", 0.2171, 0.2576, 0.6261]], "relaxed_in": "r²SCAN", "starting_structure": "a guess, made by putting other elements into another crystal's structure, and relaxing or resizing it with learned potentials"}, "ground_state": {"method": "r²SCAN", "program": "dft", "energy_above_hull_meV_per_atom": 0, "magnetic_order": "none"}, "notes_on_the_results": {"notes": ["The conductivity isn't settled, since in displacements as large as thermal motion's at 600 K the cubic forces are 32.2% of the harmonic ones, and we trust force constants of the lattice at rest only up to 30%. The fitted force constants give no imaginary phonon.", "Its phonons' widths are on average 14.6% of their frequencies, where we trust this perturbation theory only up to 8%. Without four-phonon scattering, whose calculated rates are unsure once they are so high, the mean width would be 9.0%. The solution itself came to 0.36 W/(m K), as a mean over directions. That and the figures below may be far off, and count as no values. In our tests, crystals that were too anharmonic mostly came out at 0.4 to 0.9 times their measured conductivities, but CuI at 4 times. The force constants were fitted to the forces in 178 randomly displaced supercells, with Born charges found by perturbation theory with r²SCAN.", "By direction, the solution came to 0.38 W/(m K) in the plane of a and b, and 0.32 along c.", "The heat capacity is 1.65 MJ/(m³ K). In displacements as large as classical thermal motion's, the cubic forces are 32% of the harmonic ones. The strongest bonds set that figure, which says little of a loosely held atom. Over all the modes, most of which carry little heat, the phonons' widths are on average 14.6% of their frequencies, and would be 9.0% without four-phonon scattering. Four-phonon collisions make 45% of the scattering of those that carry the heat.", "Half of the heat is carried by phonons below 33 cm⁻¹, and nine tenths below 98, in a spectrum that reaches 274 and whose widest gap runs from 216 to 256. Half is carried by free paths of over 1.7 nm, in modes that hold 1.5% of the heat capacity. Half is carried by phonons that are faster than 1.4 km/s, and half by those that live longer than 1.3 ps. These medians follow whichever modes still carry the heat, so more scattering can raise them.", "By frequency, in steps of 20 cm⁻¹ from zero, the shares of the heat are 25, 36, 14, 5, 11, 3 and 2%, with 4% above 140. By branch, counted from the lowest at each wavevector, the first 6 carry 16, 18, 12, 6, 19 and 4%, and the other 18 together 26%.", "These are the 8 modes with the largest shares of the heat on this mesh of 1,210 wavevectors, each with its number of equivalent wavevectors, its frequency, speed and lifetime, and their joint share: branch 2 at q = (1/11, 0, 0), ×4, 10 cm⁻¹, 1.9 km/s, 17 ps, 4.3%; branch 3 at q = (1/11, 0, 0), ×4, 18 cm⁻¹, 3.5 km/s, 4.3 ps, 3.8%; branch 5 at q = (1/11, 0, 1/5), ×8, 30 cm⁻¹, 2.9 km/s, 3.1 ps, 3.6%; branch 5 at q = (1/11, 1/11, 0), ×4, 27 cm⁻¹, 3.5 km/s, 4.3 ps, 3.4%; branch 5 at q = (1/11, 1/11, 1/5), ×8, 37 cm⁻¹, 3.0 km/s, 2.0 ps, 2.3%; branch 1 at q = (1/11, 0, 1/5), ×8, 10 cm⁻¹, 1.3 km/s, 9.1 ps, 2.0%; branch 1 at q = (1/11, 0, 0), ×4, 8 cm⁻¹, 1.6 km/s, 9.9 ps, 1.9%; branch 1 at q = (1/11, 1/11, 0), ×4, 10 cm⁻¹, 1.3 km/s, 15 ps, 1.7%. The modes nearest Γ also stand for the longer waves that the mesh misses, so their shares, and those of the lowest frequencies, depend on the mesh. The four-phonon rates are sampled at random, so the lifetime and share of a mode that is scattered mostly that way can be far off.", "It would be 59% higher without four-phonon scattering, the same with one isotope of each element, and 1% lower by relaxation times, which treat every collision as resisting the flow. Tunnelling between modes gives 53% of it, or 0.19 W/(m K), which is left out of the shares of the heat above. Our own correction for the longest sound waves, which phono3py's mesh samples poorly, gives 5% of the conductivity. In grains of 100 nm, whose walls scatter every phonon, it is 0.35 W/(m K), or 97% as much. Of the heat in those grains, tunnelling aside, half is carried below 35 cm⁻¹ and nine tenths below 99, and the lowest three branches carry 44%. With the bulk crystal's tunnelling, the conductivity within such a grain is 0.37 W/(m K) along a, 0.37 along b and 0.31 along c. Tunnelling isn't calculated again for the mean values without four-phonon scattering, with one isotope of each element and in grains, but is held at 0.19 W/(m K).", "By the fitted force constants, the lowest optical mode at Γ is 21 cm⁻¹, moving the atoms mostly perpendicular to c, with 64% of its kinetic energy on Ag (36% on Ag2 and 28% on Ag1) and 31% on Se; and the lowest mode of the waves that double the cell, at the zone-boundary point q = (0, 0, 1), is 25 cm⁻¹, moving the atoms mostly perpendicular to c, with 68% of its kinetic energy on Ag (41% on Ag2 and 27% on Ag1) and 31% on Se. Under 40 cm⁻¹ the fit can be off by tens of cm⁻¹, and can hide a weak instability.", "At 600 K its phonons are strongly damped. Heat then also shifts their frequencies, which is left out, and can change the value by a third or more.", "A separate calculation of its harmonic spectrum, by frozen waves, found no imaginary mode at its own wavevectors."]}, "run_times": {"this_property": ["Drawing of randomly displaced supercells: 2 s on 4 vCPUs (AMD EPYC).", "r²SCAN single point, 92 runs: from 11 s (32 atoms, 12 k-points) to 25 s (40 atoms, 9 k-points) on 16 vCPUs (AMD EPYC), summing to 26 min.", "r²SCAN single point, 90 runs: from 19 s (24 atoms, 9 k-points) to 48 s (40 atoms, 6 k-points) on 4 vCPUs (AMD EPYC), summing to 46 min.", "r²SCAN DFPT permittivity and Born charges with their ground state (8 atoms, 200 k-points, further k-points of its own for the field's response): 61 s on 16 vCPUs (AMD EPYC).", "phono3py and FourPhonon, phonon Boltzmann transport with three-phonon scattering and randomly sampled four-phonon processes, after a fit of force constants to given forces (8 atoms, 1,210 three-phonon q-points): 2.5 min on 16 vCPUs (Intel Xeon).", "Together these used 11 vCPU-hours."]}}